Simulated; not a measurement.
{"formula": "CeHgBr6", "space_group": "P-31m", "property": "orbital make-up of the electronic states", "method": {"name": "r²SCAN+rVV10, with Löwdin's projections of the states", "program": "our DFT code", "known_error": "In our tests on 61 crystals, our DFT code and VASP agreed within 0.05 eV on a centre and 1 point on a share nine times in ten, but another choice of orbitals often changes a share by 10 to 60% of itself, and typically moves a centre by 0.1 eV, or by 0.3 for an early metal's d and 0.7 for a metal's p."}, "notes": ["Our DFT code projects the states on free atoms' orbitals, made orthogonal by Löwdin's method, and our own script averages over energy, so counts and shares are approximate.", "A shell's centre is the mean energy of the middle 80% of its filled states, over all its element's atoms, and its marks are the means around their 10% and 90% points. Its count includes its share of the bonds, so a formally empty shell has one too.", "The shares of the highest filled and the lowest empty state are means over any states that are degenerate with them. Those within 0.3 eV can differ, since a flatter band nearby can outweigh that state.", "The rest of the states lies in shells that aren't named, such as most elements' outer s, or in no orbital, as between the atoms. Most metals' empty p shells aren't projected on, so their neighbours' counts and shares take in part of that weight.", "The d shell of Ce is wide enough to take in part of the neighbours' states, so its weight in the filled states can be too high.", "These states are calculated without spin–orbit coupling, which would split Br 4p, Ce 4f and Hg 5d.", "The remaining notes are on the crystal's structure and ground state.", "r²SCAN leaves the 4f electron of trivalent Ce at the Fermi level, which can make an insulator a metal. A partly filled 4f shell has several states in r²SCAN, and a calculation can end in one that is up to 0.1 eV per atom above the lowest.", "The gap of a halide in r²SCAN+rVV10 is typically 25 to 35% too narrow, by our tests.", "With spin–orbit coupling a gap in r²SCAN+rVV10 is usually too narrow, so it needn't be nearer the real one than the gap without."], "caution": "The crystal's structure or ground state is in some doubt; see the notes after the results.", "values": {"filled_shells": {"Ce 5d": {"electrons_per_atom": 2.1, "centre_eV": null, "lower_mark_eV": null, "upper_mark_eV": -1.1}, "Ce 4f": {"electrons_per_atom": 1.0, "centre_eV": -0.76, "lower_mark_eV": -1.5, "upper_mark_eV": -0.2}, "Hg 5d": {"electrons_per_atom": 10.0, "centre_eV": -5.61, "lower_mark_eV": -5.8, "upper_mark_eV": -4.5}, "Br 4p": {"electrons_per_atom": 5.3, "centre_eV": -1.29, "lower_mark_eV": -2.7, "upper_mark_eV": -0.2}}, "shares_within_0.3_eV_of_the_valence_band_top_percent": {"Br 4p": 91, "Hg 5d": 5, "Ce 4f": 3, "Ce 5d": 1}, "shares_within_0.3_eV_of_the_conduction_band_bottom_percent": {"Ce 4f": 96, "Br 4p": 4}, "shares_of_the_highest_filled_state_percent": {"Br 4p": 90, "Hg 5d": 6, "Ce 4f": 2}, "shares_of_the_lowest_empty_state_percent": {"Ce 4f": 98, "Br 4p": 1, "the rest": 1}}, "structure": {"cell": {"a": 6.7, "c": 6.891}, "sites": [["Ce", "1a", 0, 0, 0], ["Hg", "1b", 0, 0, 0.5], ["Br", "6k", 0.3314, 0, 0.2469]], "relaxed_in": "r²SCAN+rVV10", "starting_structure": "a calculated one from the Alexandria database"}, "ground_state": {"method": "r²SCAN+rVV10", "program": "our DFT code", "energy_above_hull_meV_per_atom": 57, "magnetic_order": "none"}, "notes_on_the_results": {"notes": ["Part of Ce 5d lies far down, among the s bands, which pull its lower mark down to −13.7 eV, and can pull its centre too, which comes out at −3.41 eV, so neither is given as a value.", "Energies are from the valence-band top, and states are counted down to −12 eV, or −17 for Ce 5d, Hg 5d and Br 4p. A shell may have gaps between its marks, so its centre is a mean and needn't be a level. Weight in a distant band can pull a mark far out, and the centre too.", "The remaining notes are on the crystal's structure and ground state.", "The crystal's relaxation began in space group C2/m with 8 atoms in the primitive cell, and ended within 0.03 Å of the higher symmetry of space group P-31m.", "Its Ce comes out tetravalent, with no moment, which is doubtful in a compound without N, O, F or Cl: in our tests Ce was trivalent in all 30 such compounds that had a gap and a measured structure, though most of their formulas ask for that. So the real crystal, if it exists, may have moments on Ce, and then a narrower gap or none, whatever the method's usual error."]}, "run_times": {"this_property": ["Our DFT code, r²SCAN+rVV10 single point with density of states (8 atoms, 100 k-points, 800-point k-mesh for the density of states): 37 s on 16 vCPUs (Intel Xeon)."]}}